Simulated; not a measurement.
{"formula": "Ni4Ge3Si", "space_group": "P2_1/m", "property": "band gap", "method": {"name": "HSE06, without phonons or spin–orbit coupling", "program": "dft", "known_error": "In our tests HSE06 closed several narrow gaps, of up to 0.3 eV, and an optical one of 0.75 eV. A zero can also be false where the real crystal has a lower symmetry."}, "values": {"band_gap_eV": 0.0}, "structure": {"cell": {"a": 5.28, "b": 3.406, "c": 11.514, "beta": 90.03}, "sites": [["Ni", "2e", 0.001, 0.25, 0.0984], ["Ni", "2e", 0.482, 0.25, 0.1567], ["Ni", "2e", 0.502, 0.25, 0.6577], ["Ni", "2e", 0.9933, 0.25, 0.5986], ["Ge", "2e", 0.3103, 0.25, 0.4579], ["Ge", "2e", 0.3122, 0.25, 0.9554], ["Ge", "2e", 0.8114, 0.25, 0.2903], ["Si", "2e", 0.8144, 0.25, 0.7921]], "relaxed_in": "r²SCAN", "starting_structure": "an ordered model of a disordered alloy, made by putting other elements into a structure from the Materials Project or the Crystallography Open Database and relaxing it with the learned potential PET-OMat"}, "ground_state": {"method": "r²SCAN", "program": "dft", "energy_above_hull_meV_per_atom": 21, "band_gap_eV": 0.0, "magnetic_order": "none"}, "run_times": {"this_property": ["HSE06 single point with band energies (16 atoms, 80 k-points, bands at 8 k-points): 4.2 min on 16 vCPUs (AMD EPYC)."]}}